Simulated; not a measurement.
{"formula": "YZnF6", "space_group": "Fm-3m", "property": "Bader charges", "method": {"name": "r²SCAN, with Bader's analysis of the density", "program": "our DFT code", "known_error": "In our tests on over 100 crystals, our DFT code's and VASP's mean charges of an element differed by 0.01 e in the median, and by about 0.3 e at most, in perchlorates, where our DFT code's match a calculation with all the electrons."}, "notes": ["A Bader charge is not an oxidation state: in a salt it's usually smaller, and in an alloy it also counts how the atoms share the space.", "Our own script averages the atoms' charges, and gives any maximum of the density on a bond between two like atoms of a non-metal or metalloid to those atoms.", "Electrons between the atoms, as in an electride, count as an atom's unless the density has a maximum there.", "The remaining notes are on the crystal's structure and ground state.", "Without a U, r²SCAN can turn an insulating oxide or halide with moments into a metal.", "r²SCAN can give a metal moments that are too large, or that the real one lacks, and can choose the wrong order."], "caution": "The crystal's structure or ground state is in some doubt; see the notes after the results.", "values": {"mean_charges_e": {"Y": 2.42, "Zn": 1.78, "F": -0.7}, "mean_basin_volumes_Å3": {"Y": 12.5, "Zn": 7.2, "F": 16.7}}, "structure": {"cell": {"a": 8.16}, "sites": [["Y", "4a", 0, 0, 0], ["Zn", "4b", 0.5, 0.5, 0.5], ["F", "24e", 0.2646, 0, 0]], "relaxed_in": "r²SCAN", "starting_structure": "a calculated one from the Alexandria database"}, "ground_state": {"method": "r²SCAN", "program": "our DFT code", "energy_above_hull_meV_per_atom": 154, "magnetic_order": "ferromagnetic", "kind_of_order_is_decided_in_this_method": false}, "repeats": [{"of": "Bader's analysis", "report": ["The program critic2 divided VASP's r²SCAN density of our DFT code's structure among the atoms by Bader's method.", "Bader charges, in e, as each element's mean: Y +2.42, Zn +1.76 and F −0.70."]}], "notes_on_the_results": {"notes": ["The basins leave out 12% of the cell, where the density is under 0.001 electrons per bohr³.", "The remaining notes are on the crystal's structure and ground state.", "The magnetic order is undecided, since the lowest states are too close to rank with confidence.", "The Zn ions lie on a symmetry axis and, by a rough count from the net moment, may have their d level partly filled. Uniform strains that split it led to no clearly lower state, but no run started from a Jahn–Teller distortion that alternates from ion to ion. So r²SCAN could have missed a gap that needs such a distortion, or an order of the orbitals or charges."]}, "run_times": {"this_property": ["Our DFT code, r²SCAN single point with Bader charges (8 atoms, 1,024 k-points, spin-polarised): 34 s on 4 vCPUs (Intel Xeon)."]}}